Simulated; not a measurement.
{"formula": "PtSb2", "space_group": "Pa-3", "property": "sound speeds, the Debye temperature, and rough estimates of the thermal conductivity", "method": {"name": "Christoffel's equation for sound, starting from the crystal as relaxed in BEEF-vdW", "program": "VASP 6.6.1", "run_in": "BEEF-vdW", "by_quantity": ["Debye temperature, longitudinal speed of sound, transverse speed of sound: BEEF-vdW, from the elastic constants"], "in_general": "The elastic constants, from strained cells in the ground state's own method, give the speeds and the Debye temperature. Cahill's model gives the conductivity of a glass, and Slack's formula a rough one for the crystal, with no scattering calculated and the anharmonicity guessed from Poisson's ratio. In our test on 51 measured crystals, with r²SCAN's elastic constants, Slack's was typically off by a factor of 2.6, either way. The ground state's own program gives the stresses. Our own scripts fit the elastic constants to them, and apply the published formulas."}, "structure": {"cell": {"a": 6.613}, "sites": [["Pt", "4a", 0, 0, 0], ["Sb", "8c", 0.375, 0.375, 0.375]], "relaxed_in": "BEEF-vdW", "starting_structure": "a measured one from the Crystallography Open Database"}, "values": {"longitudinal_sound_speed_of_a_polycrystal_in_km/s": 3.94, "shear_sound_speed_of_a_polycrystal_in_km/s": 2.2, "Debye_mean_of_the_sound_speeds_in_km/s": 2.43, "highest_sound_speed_in_any_direction_in_km/s": 4.3, "lowest_sound_speed_in_any_direction_in_km/s": 1.93, "acoustic_impedance_of_a_polycrystal_in_MRayl": 39.6, "Debye_temperature_from_the_elastic_constants_in_K": 250, "least_lattice_thermal_conductivity_at_300_K_by_Cahill's_model_in_W/(m_K)": 0.53, "lattice_thermal_conductivity_at_300_K_by_Slack's_formula_in_W/(m_K)": null}, "notes_on_the_results": {"notes": ["Sound, from the elastic constants by VASP's BEEF-vdW: in a polycrystal 3.94 km/s lengthwise and 2.20 in shear, from a bulk modulus of 91.0 GPa, a shear modulus of 48.8 GPa and a density of 10.07 g/cm³. Its acoustic impedance is 39.6 MRayl.", "The three waves' speeds in km/s are 4.30, 1.93 and 1.93 along a. Over all directions they range from 1.93 to 4.30.", "Debye temperature: 250 K, from a mean speed of 2.43 km/s, which is over the single crystal's directions and weights the slowest waves most.", "Cahill's model gives 0.53 W/(m K) at 300 K for the conductivity that its lattice would have as a glass, which is roughly the least that it could have.", "In BEEF-vdW it is a metal, whose electrons carry and scatter heat, so Slack's estimate is left out."]}, "run_times": {"this_calculation": ["The learned potential PET-OMat, finite-difference Hessian to precondition DFT's relaxation, 2 runs (12 atoms): 9 to 10 s each on 4 vCPUs (AMD EPYC).", "VASP, BEEF-vdW relaxation in a fixed cell for the elastic constants, 2 runs (12 atoms, 9×9×9 k-mesh, 3 steps): 33 to 44 min each on 16 vCPUs.", "Together these used 21 vCPU-hours."]}}